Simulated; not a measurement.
{"series": "On δ-ZnCl₂(100), HL hands one L to one Zn atom, and leaves with one of the surface's halogen atoms", "what_changes": "the ligand L", "about": "These values are gathered from the members' own records, and the series may have further members that aren't given here. A pair of members is compared in the methods that have both. The methods disagree on it if two put it in opposite orders, each by more than any stated margin, and it's otherwise too close to tell if one is within that margin. Signs are counted likewise. A percentage is null where the mean size is within the margin. Agreement between methods doesn't show that they're right.", "quantities": [{"quantity": "the barrier from the lowest earlier minimum on the surface to the saddle, in eV", "methods_and_checks": ["A model of a step in thermal atomic layer etching. Materials and reagents are varied systematically, so this pair needn't be a known or workable etch. A star marks what is bound to the surface. Each gas is the one written molecule, though some would condense or form dimers, as those of Al and Ga do strongly. Plane-wave PAW DFT on slabs in the DFT code, with no zero-point terms. A learned potential proposed the structures, r²SCAN+rVV10 converged them, and any other method is a single point on those. This sort missed our check against the temperatures at which chlorosilanes begin to exchange Cl for F on fluoride powders, which tests only an order. Over 14 cases, the path's highest point over the free reagent in r²SCAN+rVV10 put 16 of 22 like pairs (73%) in the measured order, where the mark was 75% and chance gives 50%. No other reagent or sort of surface was tested. Si(CH₃)₄, which doesn't react, lay above SiCl₄ on 5 of the 5 fluorides that have both values, where the mark was 5 of 6. No single step's measured barrier was found. RPBE has no dispersion term, so can put a state that dispersion binds, as it does a large adsorbed molecule, far too high. The methods' agreement is therefore also counted without it. A search with twice the effort and another seed led DFT to a highest saddle or a product over 0.1 eV lower in 8 of 28 repeated cases (by up to 1.19 eV), and to another sort of outcome in 3. On bare oxides alone, it found a lower one in 4 of 7. "], "members": [{"member": "HCOO", "note": "Cl* + HCOOH → HCOO* + HCl. H goes to a bridging Cl of the same Zn atom. In r²SCAN+rVV10 another proposed path, which wasn't followed, has a saddle 0.7 eV lower. Its own record lists a doubt.", "r²SCAN+rVV10": 1.09, "HSE06-D3(BJ)": 1.2, "rev-vdW-DF2": 1.09, "RPBE": 1.39, "ωB97M-V": 1.21}, {"member": "Me₂amd", "note": "Cl* + H(Me₂amd) → Me₂amd* + HCl. Me₂amd is N,N'-dimethylacetamidinate. H goes to a bridging Cl of the same Zn atom. Its path ends far above the lowest product."}, {"member": "acac", "note": "Cl* + Hacac → acac* + HCl. acac is acetylacetonate. H goes to a bridging Cl of the same Zn atom. A learned potential found a lower route with no saddle. In r²SCAN+rVV10 this path's own products lie 0.1 eV above the saddle. Its own record lists a doubt.", "r²SCAN+rVV10": 1.46, "HSE06-D3(BJ)": 1.57, "rev-vdW-DF2": 1.46, "RPBE": 1.78, "ωB97M-V": 1.58}], "agreement": {"margin": 0.03, "all methods but RPBE": {"on_each_member's_sign": {"agree": 2, "disagree": 0}, "on_each_pair's_order": {"agree": 1, "disagree": 0}}, "all methods": {"on_each_member's_sign": {"agree": 2, "disagree": 0}, "on_each_pair's_order": {"agree": 1, "disagree": 0}}, "HSE06-D3(BJ) against r²SCAN+rVV10": {"on_each_member's_sign": {"agree": 2, "disagree": 0}, "on_each_pair's_order": {"agree": 1, "disagree": 0}, "mean_difference": 0.11, "mean_absolute_difference_as_percent_of_the_mean_size": 8.6, "mean_absolute_difference_in_changes_between_members_as_percent_of_their_mean_size": 0.0}, "rev-vdW-DF2 against r²SCAN+rVV10": {"on_each_member's_sign": {"agree": 2, "disagree": 0}, "on_each_pair's_order": {"agree": 1, "disagree": 0}, "mean_difference": 0.0, "mean_absolute_difference_as_percent_of_the_mean_size": 0.0, "mean_absolute_difference_in_changes_between_members_as_percent_of_their_mean_size": 0.0}, "ωB97M-V against r²SCAN+rVV10": {"on_each_member's_sign": {"agree": 2, "disagree": 0}, "on_each_pair's_order": {"agree": 1, "disagree": 0}, "mean_difference": 0.12, "mean_absolute_difference_as_percent_of_the_mean_size": 9.4, "mean_absolute_difference_in_changes_between_members_as_percent_of_their_mean_size": 0.0}, "RPBE against r²SCAN+rVV10": {"on_each_member's_sign": {"agree": 2, "disagree": 0}, "on_each_pair's_order": {"agree": 1, "disagree": 0}, "mean_difference": 0.31, "mean_absolute_difference_as_percent_of_the_mean_size": 24.3, "mean_absolute_difference_in_changes_between_members_as_percent_of_their_mean_size": 5.4}}}, {"quantity": "the saddle's energy from the gas, in eV", "methods_and_checks": ["A model of a step in thermal atomic layer etching. Materials and reagents are varied systematically, so this pair needn't be a known or workable etch. A star marks what is bound to the surface. Each gas is the one written molecule, though some would condense or form dimers, as those of Al and Ga do strongly. Plane-wave PAW DFT on slabs in the DFT code, with no zero-point terms. A learned potential proposed the structures, r²SCAN+rVV10 converged them, and any other method is a single point on those. This sort missed our check against the temperatures at which chlorosilanes begin to exchange Cl for F on fluoride powders, which tests only an order. Over 14 cases, the path's highest point over the free reagent in r²SCAN+rVV10 put 16 of 22 like pairs (73%) in the measured order, where the mark was 75% and chance gives 50%. No other reagent or sort of surface was tested. Si(CH₃)₄, which doesn't react, lay above SiCl₄ on 5 of the 5 fluorides that have both values, where the mark was 5 of 6. No single step's measured barrier was found. RPBE has no dispersion term, so can put a state that dispersion binds, as it does a large adsorbed molecule, far too high. The methods' agreement is therefore also counted without it. A search with twice the effort and another seed led DFT to a highest saddle or a product over 0.1 eV lower in 8 of 28 repeated cases (by up to 1.19 eV), and to another sort of outcome in 3. On bare oxides alone, it found a lower one in 4 of 7. "], "members": [{"member": "HCOO", "note": "Cl* + HCOOH → HCOO* + HCl. H goes to a bridging Cl of the same Zn atom. In r²SCAN+rVV10 another proposed path, which wasn't followed, has a saddle 0.7 eV lower. Its own record lists a doubt.", "r²SCAN+rVV10": 0.59, "HSE06-D3(BJ)": 0.79, "rev-vdW-DF2": 0.73, "RPBE": 1.5, "ωB97M-V": 0.74}, {"member": "Me₂amd", "note": "Cl* + H(Me₂amd) → Me₂amd* + HCl. Me₂amd is N,N'-dimethylacetamidinate. H goes to a bridging Cl of the same Zn atom. Its path ends far above the lowest product."}, {"member": "acac", "note": "Cl* + Hacac → acac* + HCl. acac is acetylacetonate. H goes to a bridging Cl of the same Zn atom. A learned potential found a lower route with no saddle. In r²SCAN+rVV10 this path's own products lie 0.1 eV above the saddle. Its own record lists a doubt.", "r²SCAN+rVV10": 0.7, "HSE06-D3(BJ)": 0.86, "rev-vdW-DF2": 0.83, "RPBE": 2.01, "ωB97M-V": 0.76}], "agreement": {"margin": 0.03, "all methods but RPBE": {"on_each_member's_sign": {"agree": 2, "disagree": 0}, "on_each_pair's_order": {"agree": 0, "disagree": 0, "too_close_to_tell": 1}}, "all methods": {"on_each_member's_sign": {"agree": 2, "disagree": 0}, "on_each_pair's_order": {"agree": 0, "disagree": 0, "too_close_to_tell": 1}}, "HSE06-D3(BJ) against r²SCAN+rVV10": {"on_each_member's_sign": {"agree": 2, "disagree": 0}, "on_each_pair's_order": {"agree": 1, "disagree": 0}, "mean_difference": 0.18, "mean_absolute_difference_as_percent_of_the_mean_size": 27.9, "mean_absolute_difference_in_changes_between_members_as_percent_of_their_mean_size": 36.4}, "rev-vdW-DF2 against r²SCAN+rVV10": {"on_each_member's_sign": {"agree": 2, "disagree": 0}, "on_each_pair's_order": {"agree": 1, "disagree": 0}, "mean_difference": 0.135, "mean_absolute_difference_as_percent_of_the_mean_size": 20.9, "mean_absolute_difference_in_changes_between_members_as_percent_of_their_mean_size": 9.1}, "ωB97M-V against r²SCAN+rVV10": {"on_each_member's_sign": {"agree": 2, "disagree": 0}, "on_each_pair's_order": {"agree": 0, "disagree": 0, "too_close_to_tell": 1}, "mean_difference": 0.105, "mean_absolute_difference_as_percent_of_the_mean_size": 16.3, "mean_absolute_difference_in_changes_between_members_as_percent_of_their_mean_size": 81.8}, "RPBE against r²SCAN+rVV10": {"on_each_member's_sign": {"agree": 2, "disagree": 0}, "on_each_pair's_order": {"agree": 1, "disagree": 0}, "mean_difference": 1.11, "mean_absolute_difference_as_percent_of_the_mean_size": 172.1, "mean_absolute_difference_in_changes_between_members_as_percent_of_their_mean_size": 363.6}}}, {"quantity": "the adsorption energy, in eV", "methods_and_checks": ["A model of a step in thermal atomic layer etching. Materials and reagents are varied systematically, so this pair needn't be a known or workable etch. A star marks what is bound to the surface. Each gas is the one written molecule, though some would condense or form dimers, as those of Al and Ga do strongly. Plane-wave PAW DFT on slabs in the DFT code, with no zero-point terms. A learned potential proposed the structures, r²SCAN+rVV10 converged them, and any other method is a single point on those. This sort missed our check against the temperatures at which chlorosilanes begin to exchange Cl for F on fluoride powders, which tests only an order. Over 14 cases, the path's highest point over the free reagent in r²SCAN+rVV10 put 16 of 22 like pairs (73%) in the measured order, where the mark was 75% and chance gives 50%. No other reagent or sort of surface was tested. Si(CH₃)₄, which doesn't react, lay above SiCl₄ on 5 of the 5 fluorides that have both values, where the mark was 5 of 6. No single step's measured barrier was found. RPBE has no dispersion term, so can put a state that dispersion binds, as it does a large adsorbed molecule, far too high. The methods' agreement is therefore also counted without it. A search with twice the effort and another seed led DFT to a highest saddle or a product over 0.1 eV lower in 8 of 28 repeated cases (by up to 1.19 eV), and to another sort of outcome in 3. On bare oxides alone, it found a lower one in 4 of 7. "], "members": [{"member": "HCOO", "note": "Cl* + HCOOH → HCOO* + HCl. Its own record lists a doubt.", "r²SCAN+rVV10": -0.5, "HSE06-D3(BJ)": -0.42, "rev-vdW-DF2": -0.37, "RPBE": 0.11, "ωB97M-V": -0.47}, {"member": "Me₂amd", "note": "Cl* + H(Me₂amd) → Me₂amd* + HCl. Me₂amd is N,N'-dimethylacetamidinate. Its own record lists a doubt.", "r²SCAN+rVV10": -1.11, "HSE06-D3(BJ)": -1.09, "rev-vdW-DF2": -1.02, "RPBE": -0.04, "ωB97M-V": -1.17}, {"member": "acac", "note": "Cl* + Hacac → acac* + HCl. acac is acetylacetonate. Its own record lists a doubt.", "r²SCAN+rVV10": -0.76, "HSE06-D3(BJ)": -0.71, "rev-vdW-DF2": -0.62, "RPBE": 0.23, "ωB97M-V": -0.81}], "agreement": {"margin": 0.03, "all methods but RPBE": {"on_each_member's_sign": {"agree": 3, "disagree": 0}, "on_each_pair's_order": {"agree": 3, "disagree": 0}}, "all methods": {"on_each_member's_sign": {"agree": 1, "disagree": 2}, "on_each_pair's_order": {"agree": 2, "disagree": 1}}, "HSE06-D3(BJ) against r²SCAN+rVV10": {"on_each_member's_sign": {"agree": 3, "disagree": 0}, "on_each_pair's_order": {"agree": 3, "disagree": 0}, "mean_difference": 0.05, "mean_absolute_difference_as_percent_of_the_mean_size": 6.3, "mean_absolute_difference_in_changes_between_members_as_percent_of_their_mean_size": 9.8}, "rev-vdW-DF2 against r²SCAN+rVV10": {"on_each_member's_sign": {"agree": 3, "disagree": 0}, "on_each_pair's_order": {"agree": 3, "disagree": 0}, "mean_difference": 0.12, "mean_absolute_difference_as_percent_of_the_mean_size": 15.2, "mean_absolute_difference_in_changes_between_members_as_percent_of_their_mean_size": 8.2}, "ωB97M-V against r²SCAN+rVV10": {"on_each_member's_sign": {"agree": 3, "disagree": 0}, "on_each_pair's_order": {"agree": 3, "disagree": 0}, "mean_difference": -0.0267, "mean_absolute_difference_as_percent_of_the_mean_size": 5.9, "mean_absolute_difference_in_changes_between_members_as_percent_of_their_mean_size": 14.8}, "RPBE against r²SCAN+rVV10": {"on_each_member's_sign": {"agree": 1, "disagree": 2}, "on_each_pair's_order": {"agree": 2, "disagree": 1}, "mean_difference": 0.89, "mean_absolute_difference_as_percent_of_the_mean_size": 112.7, "mean_absolute_difference_in_changes_between_members_as_percent_of_their_mean_size": 75.4}}}, {"quantity": "the reaction energy, in eV", "methods_and_checks": ["A model of a step in thermal atomic layer etching. Materials and reagents are varied systematically, so this pair needn't be a known or workable etch. A star marks what is bound to the surface. Each gas is the one written molecule, though some would condense or form dimers, as those of Al and Ga do strongly. Plane-wave PAW DFT on slabs in the DFT code, with no zero-point terms. A learned potential proposed the structures, r²SCAN+rVV10 converged them, and any other method is a single point on those. This sort missed our check against the temperatures at which chlorosilanes begin to exchange Cl for F on fluoride powders, which tests only an order. Over 14 cases, the path's highest point over the free reagent in r²SCAN+rVV10 put 16 of 22 like pairs (73%) in the measured order, where the mark was 75% and chance gives 50%. No other reagent or sort of surface was tested. Si(CH₃)₄, which doesn't react, lay above SiCl₄ on 5 of the 5 fluorides that have both values, where the mark was 5 of 6. No single step's measured barrier was found. RPBE has no dispersion term, so can put a state that dispersion binds, as it does a large adsorbed molecule, far too high. The methods' agreement is therefore also counted without it. A search with twice the effort and another seed led DFT to a highest saddle or a product over 0.1 eV lower in 8 of 28 repeated cases (by up to 1.19 eV), and to another sort of outcome in 3. On bare oxides alone, it found a lower one in 4 of 7. "], "members": [{"member": "HCOO", "note": "Cl* + HCOOH → HCOO* + HCl. The surface after is in the lowest form that was found with the ligand on that atom, and not the path's own. Its own record lists a doubt.", "r²SCAN+rVV10": 0.15, "rev-vdW-DF2": 0.22, "RPBE": 0.44, "HSE06-D3(BJ)": 0.27, "ωB97M-V": 0.19}, {"member": "Me₂amd", "note": "Cl* + H(Me₂amd) → Me₂amd* + HCl. Me₂amd is N,N'-dimethylacetamidinate. The surface after is in the lowest form that was found with the ligand on that atom, and not the path's own. Its own record lists a doubt.", "r²SCAN+rVV10": 0.29, "rev-vdW-DF2": 0.27, "RPBE": 1.02, "HSE06-D3(BJ)": 0.35, "ωB97M-V": 0.25}, {"member": "acac", "note": "Cl* + Hacac → acac* + HCl. acac is acetylacetonate. The surface after is in the lowest form that was found with the ligand on that atom, and not the path's own. Its own record lists a doubt.", "r²SCAN+rVV10": 0.36, "rev-vdW-DF2": 0.43, "RPBE": 1.03, "HSE06-D3(BJ)": 0.45, "ωB97M-V": 0.23}], "agreement": {"margin": 0.03, "all methods but RPBE": {"on_each_member's_sign": {"agree": 3, "disagree": 0}, "on_each_pair's_order": {"agree": 2, "disagree": 0, "too_close_to_tell": 1}}, "all methods": {"on_each_member's_sign": {"agree": 3, "disagree": 0}, "on_each_pair's_order": {"agree": 2, "disagree": 0, "too_close_to_tell": 1}}, "rev-vdW-DF2 against r²SCAN+rVV10": {"on_each_member's_sign": {"agree": 3, "disagree": 0}, "on_each_pair's_order": {"agree": 3, "disagree": 0}, "mean_difference": 0.04, "mean_absolute_difference_as_percent_of_the_mean_size": 20.0, "mean_absolute_difference_in_changes_between_members_as_percent_of_their_mean_size": 42.9}, "HSE06-D3(BJ) against r²SCAN+rVV10": {"on_each_member's_sign": {"agree": 3, "disagree": 0}, "on_each_pair's_order": {"agree": 3, "disagree": 0}, "mean_difference": 0.09, "mean_absolute_difference_as_percent_of_the_mean_size": 33.8, "mean_absolute_difference_in_changes_between_members_as_percent_of_their_mean_size": 28.6}, "ωB97M-V against r²SCAN+rVV10": {"on_each_member's_sign": {"agree": 3, "disagree": 0}, "on_each_pair's_order": {"agree": 2, "disagree": 0, "too_close_to_tell": 1}, "mean_difference": -0.0433, "mean_absolute_difference_as_percent_of_the_mean_size": 26.2, "mean_absolute_difference_in_changes_between_members_as_percent_of_their_mean_size": 81.0}, "RPBE against r²SCAN+rVV10": {"on_each_member's_sign": {"agree": 3, "disagree": 0}, "on_each_pair's_order": {"agree": 2, "disagree": 0, "too_close_to_tell": 1}, "mean_difference": 0.563, "mean_absolute_difference_as_percent_of_the_mean_size": 211.2, "mean_absolute_difference_in_changes_between_members_as_percent_of_their_mean_size": 209.5}}}]}